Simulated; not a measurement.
{"formula": "Nb3Rh", "space_group": "Fm-3m", "property": "plasma frequency and Fermi velocity", "method": {"name": "r²SCAN", "program": "The DFT code and BoltzTraP2 26.3.1", "known_error": "In our tests on 28 metals, its plasma frequencies missed the measured ones by 13% in the median and were mostly too high, most of all in the magnets Fe and FeSn, at 1.7 and 2.6 times the measured."}, "notes": ["BoltzTraP2 interpolated the bands from 680 irreducible k-points. The sums over the Fermi surface are at 300 K, without spin–orbit coupling. The plasma frequency is Drude's, unscreened. All electrons are taken to have one mean free path λ, which isn't calculated. Correlations that make electrons heavier are left out."], "caution": "The crystal's structure or ground state is in some doubt; see the notes after the results.", "structure": {"cell": {"a": 6.442}, "sites": [["Nb", "4a", 0, 0, 0], ["Nb", "8c", 0.25, 0.25, 0.25], ["Rh", "4b", 0.5, 0.5, 0.5]], "relaxed_in": "r²SCAN", "starting_structure": "a calculated one from the Alexandria database"}, "values": {"plasma_frequency_eV": 4.29, "rms_fermi_velocity_1e5_m_per_s": 4.51, "resistivity_times_mean_free_path_1e-16_ohm_m2": 13.1}, "ground_state": {"method": "r²SCAN", "program": "dft", "energy_above_hull_meV_per_atom": 81, "magnetic_order": "none"}, "notes_on_the_results": {"notes": ["On their own k-mesh, these sums have 0.58 states per eV and atom at the Fermi level.", "The remaining notes are on the crystal's structure and ground state.", "The crystal lies 81 meV per atom above another structure of this formula, a measured one (COD 1538197) in space group Pm-3n."]}, "run_times": {"this_property": ["r²SCAN single point with band energies, 7 runs (4 atoms, 9×9×9 k-mesh): from 7 s to 16 s (both of those: bands at 320 k-points) on 4 vCPUs (Intel Xeon), summing to 70 s.", "BoltzTraP2, band interpolation and Boltzmann transport, 4 runs (4 atoms, 4 bands): from 7 s (47 irreducible k-points) to 13 s (680 irreducible k-points) on 4 vCPUs (Intel Xeon), summing to 39 s.", "Together these used 7.3 vCPU-minutes."]}}